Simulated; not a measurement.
{"subject": "A step of wet etching: the Si–N bond of Si(NH₂)₂F–NHSiH₃, attacked in water by two HF, with 3 further water molecules", "context": "The cluster is a free molecule that stands for one site of silicon nitride, with no lattice to hold it. The etchant is met in concentrated HF. Clusters and etchants are crossed systematically, so this needn't be a workable etch, and one step's rate isn't a film's etch rate.", "cluster_smiles": "N[Si:1](N)(F)[NH:2][SiH3]", "etchant_smiles": "[FH:3].F", "numbered_atoms": "1 is the centre, 2 leaves it, and 3 or an atom like it attacks. Protons on N, O, S and halogens are free to move, so the names are of the starting forms.", "total_charge": 0, "method": {"search": "A learned potential (OrbMol-v2), with a correction for the solvent that we fitted to DFT, searched at random for the complexes, intermediates and saddles, with protons passing directly or by way of the other molecules. It kept only paths on which the named etchant breaks the named bond, though a water may bind the centre too, and which leave the cluster's other bonds whole. So an attack by another of the molecules, on another bond or on a capping group may be faster. Most of that search ran on a quicker network that we taught to copy the potential, which then refined the lowest. All structures are closed shells, so no path by way of radicals, or of the solid's own electrons and holes, was searched.", "structures_and_vibrations": "B3LYP-D4 in PySCF, in a C-PCM continuum of water with SMD's radii (but at least 2 Å for metals), then converged the lowest candidates, followed each saddle downhill to both its ends by relaxations in short steps, and gave the vibrations, by differences of its forces. Its basis is def2-SVP on H to F, and def2-TZVP on heavier atoms without the main groups' f functions, with diffuse functions on N, chalcogens and halogens. Every structure, vibration and energy here is from DFT or beyond. ", "energies": "Final energies are single points by PySCF, in the def2-TZVPD basis with density fitting, in SMD's continuum of water at 25 °C, with SMD18's radii for Br and I and at least 2 Å for each metal. Elements past Kr have def2's scalar-relativistic core potentials, and there is no other relativity, no spin–orbit coupling and no counterpoise correction. The second continuum is C-PCM, with 1.2 times the van der Waals radii (1.32 Å for H, and at least 2.4 Å for metals) and no surface tensions. The values in a vacuum are on the same structures. There most ions with two or more negative charges don't bind their last electrons, which only the basis holds in. CCSD(T) is a composite estimate of its basis limit in a vacuum, with ωB97M-V's solvation energy added: Hartree–Fock in quadruple zeta, MP2's correlation extrapolated from triple and quadruple zeta (both by PySCF), and Psi4's DLPNO-CCSD(T) less its local MP2 in triple zeta, with its normal cut-offs, but for a tight one on pairs and looser ones on triples. The bases are jun-cc-pV(n+d)Z for H, B to F and Al to Cl, cc-pwCVnZ for the d block, and aug-cc-pwCVnZ less its highest diffuse shell for the heavier p block, with core potentials from Cu on. The d block's outer cores and the heavier p block's d shells are correlated, and other cores are frozen. On 14 small reactions of ours, the local approximation was 0.014 eV (0.6% of their mean size) from canonical CCSD(T) on average, and at most 0.04 eV (3%), and bound every complex a little too weakly.", "charges_and_bond_orders": "Charges, Wiberg's bond orders (both in intrinsic atomic orbitals) and frontier levels are ωB97M-V's in SMD. Atoms are numbered by their lines in that point's own structure, and angles are in degrees.", "free_energies": "A free energy adds to each method's energy the zero-point and thermal terms of a rigid rotor and harmonic oscillator, with Grimme's free-rotor entropy for soft modes, at 1 mol/L. Each state is the lowest arrangement that was found for it, with no symmetry number or entropy of conformers, so values are for one bond. Changes of conformer and of hydrogen bonds, the moves of protons away from an intermediate's centre or within the reactants' and products' complexes, and a metal's uptake of water are all taken to be fast.", "barriers_and_rates": "The barrier is the largest rise in free energy along the path, from the separate reactants, their complex, or any intermediate that is reached before that rise's top. B3LYP-D4, with estimated thermal terms, judges which minima off the path are so reached. But where such a minimum seemed deep enough to raise the barrier, and its way in lay within about 30 kJ/mol of that top, ωB97M-V at 25 °C settles it for all methods. Every method's barrier is along the path that is lowest by ωB97M-V, which needn't be its own lowest. Rates are Eyring's, with no tunnelling or recrossing. The continuum is that of pure water at 25 °C at every temperature, which is a rough stand-in for a hot or concentrated bath, and its own entropy is counted in the energy. Bringing molecules together costs a gas's entropy here, so a barrier from the separate reactants probably grows too fast with temperature, by roughly 15 kJ/mol in 100 K, and these rates give no reliable activation energy."}, "known_errors": "These calculations missed their check against measurements, in every method. On 31 measured rates of molecules in water, ωB97M-V's barriers are 13 kJ/mol (17%) off on average, which is over a hundredfold in rate. It orders 49 of 53 clearly different pairs of molecules' rates rightly, but its differences are about as far off as the measured ones are large. Against 19 etch rates of Si, Ge and their compounds, each taken as one site's barrier, it's 27 kJ/mol (30%) off, and orders only 16 of 21 clear pairs rightly, so it doesn't predict selectivities. Its 22 activation energies are 30 kJ/mol (51%) too low on average. No molecule tested an oxidation, fluoride's attack on Si, or any bond of Si or Ge but Si–O, and nothing tested HfO₂, ZrO₂, a low-k film or any III–V compound but AlN. For Si–N bonds, ωB97M-V's barriers are 38 kJ/mol (40%) too low on average against six etch rates of silicon nitride, and they wrongly make it faster than silica in dilute HF. In our own tests, three new searches in place of the one, with an earlier and less thorough way of following them up, moved 102 barriers by 4 kJ/mol (6%) on average, 13 of them by over 10, and by at most 26. Converging and vibrating the structures again in a triple-zeta basis on every atom moved 21 smaller cases' barriers by 1.2 kJ/mol (1.4%) on average, and by at most 4. The forces leave out the grid's response. Adding it, on a finer grid, moved 34 structures' free energies by 0.3 kJ/mol on average (0.4% of a typical barrier), and by at most 3.", "separate_reactants": {"about": "The zero of every level is the cluster alone at 1 mol/L, and the etchant together with its waters at 1 mol/L, each in the continuum. That leaves out the coming together of HF and HF from a dilute bath, whose free energy is +4 kJ/mol by ωB97M-V at 1 mol/L, from three waters round each.", "cluster": {"centre": "Si2", "centre's_charge": 1.85, "centre's_neighbours": [{"atoms": "Si2–N5", "group": "NH(Si), which leaves", "length_ang": 1.715, "bond_order": 0.76, "charge": -1.21, "hydrogen_bonds_accepted": 0}, {"atoms": "Si2–N1", "group": "NH₂", "length_ang": 1.704, "bond_order": 0.82, "charge": -1.06, "hydrogen_bonds_accepted": 0, "angle_from_the_leaving_atom": 121}, {"atoms": "Si2–N3", "group": "NH₂", "length_ang": 1.691, "bond_order": 0.86, "charge": -1.05, "hydrogen_bonds_accepted": 0, "angle_from_the_leaving_atom": 106}, {"atoms": "Si2–F4", "group": "F", "length_ang": 1.635, "bond_order": 0.59, "charge": -0.6, "hydrogen_bonds_accepted": 0, "angle_from_the_leaving_atom": 104}], "highest_filled_eV": -9.524, "lowest_empty_eV": 0.815}, "etchant_with_its_waters": {"molecules": "2 HF + 3 H₂O", "highest_filled_eV": -11.835}}, "mechanism": "associative: the centre takes a new group, and the bond breaks afterwards", "lowest_path_found": [{"point": "the reactants' complex", "molecules": "Si₂H₉N₃F⁺ + HF₂⁻ + 3 H₂O", "free_energy_at_25_C_kJ_per_mol": {"ωB97M-V": 1.3, "PBE0-D3(BJ)": -1.8, "r²SCAN-D4": -1.3, "LC-ωPBE-D3(BJ)": 1.0, "ωB97M-V in C-PCM": 5.1}, "energy_without_thermal_terms_by_ωB97M-V_kJ_per_mol": -61.1, "centre": "Si2", "centre's_charge": 1.89, "centre's_neighbours": [{"atoms": "Si2–N5", "group": "NH(Si), which leaves", "length_ang": 1.679, "bond_order": 0.87, "charge": -1.2, "hydrogen_bonds_accepted": 0}, {"atoms": "Si2–N1", "group": "NH₃", "length_ang": 1.815, "bond_order": 0.57, "charge": -0.82, "hydrogen_bonds_accepted": 0, "angle_from_the_leaving_atom": 106}, {"atoms": "Si2–N3", "group": "NH₂", "length_ang": 1.673, "bond_order": 0.9, "charge": -1.05, "hydrogen_bonds_accepted": 0, "angle_from_the_leaving_atom": 113}, {"atoms": "Si2–F4", "group": "F", "length_ang": 1.613, "bond_order": 0.63, "charge": -0.58, "hydrogen_bonds_accepted": 0, "angle_from_the_leaving_atom": 115}]}, {"point": "saddle 1", "what": "Between the two ends of its descents, Si2–F8 forms and H21 moves from F8 to F7.", "unstable_mode_per_cm": "40i", "that_mode_mostly_changes": ["Si2–F8"], "free_energy_at_25_C_kJ_per_mol": {"ωB97M-V": 8.7, "PBE0-D3(BJ)": 14.5, "r²SCAN-D4": 5.9, "LC-ωPBE-D3(BJ)": 13.1, "ωB97M-V in C-PCM": 13.4}, "energy_without_thermal_terms_by_ωB97M-V_kJ_per_mol": -56.3, "centre": "Si2", "centre's_charge": 1.89, "centre's_neighbours": [{"atoms": "Si2–N5", "group": "NH(Si), which leaves", "length_ang": 1.694, "bond_order": 0.82, "charge": -1.2, "hydrogen_bonds_accepted": 0}, {"atoms": "Si2–N1", "group": "NH₂", "length_ang": 1.68, "bond_order": 0.88, "charge": -1.05, "hydrogen_bonds_accepted": 0, "angle_from_the_leaving_atom": 124}, {"atoms": "Si2–N3", "group": "NH₃", "length_ang": 1.821, "bond_order": 0.57, "charge": -0.81, "hydrogen_bonds_accepted": 0, "angle_from_the_leaving_atom": 111}, {"atoms": "Si2–F4", "group": "F", "length_ang": 1.625, "bond_order": 0.61, "charge": -0.59, "hydrogen_bonds_accepted": 0, "angle_from_the_leaving_atom": 104}, {"atoms": "Si2–F8", "group": "FH", "length_ang": 2.591, "bond_order": 0.08, "charge": -0.58, "hydrogen_bonds_accepted": 0, "angle_from_the_leaving_atom": 80}], "other_changing_bonds": [{"atoms": "F7–H21", "length_ang": 1.207, "bond_order": 0.35}, {"atoms": "F8–H21", "length_ang": 1.086, "bond_order": 0.46}]}, {"point": "intermediate 1", "what": "an adduct", "molecules": "Si₂H₉N₃F₂ + HF + 3 H₂O", "free_energy_at_25_C_kJ_per_mol": {"ωB97M-V": -42.2, "PBE0-D3(BJ)": -40.7, "r²SCAN-D4": -49.0, "LC-ωPBE-D3(BJ)": -40.7, "ωB97M-V in C-PCM": -37.2}, "energy_without_thermal_terms_by_ωB97M-V_kJ_per_mol": -120.5, "centre": "Si2", "centre's_charge": 1.86, "centre's_neighbours": [{"atoms": "Si2–N5", "group": "NH(Si), which leaves", "length_ang": 1.72, "bond_order": 0.8, "charge": -1.18, "hydrogen_bonds_accepted": 0}, {"atoms": "Si2–N1", "group": "NH₂", "length_ang": 1.733, "bond_order": 0.78, "charge": -1.0, "hydrogen_bonds_accepted": 1, "angle_from_the_leaving_atom": 130}, {"atoms": "Si2–N3", "group": "NH₃", "length_ang": 1.88, "bond_order": 0.51, "charge": -0.78, "hydrogen_bonds_accepted": 0, "angle_from_the_leaving_atom": 116}, {"atoms": "Si2–F4", "group": "F", "length_ang": 1.719, "bond_order": 0.47, "charge": -0.65, "hydrogen_bonds_accepted": 0, "angle_from_the_leaving_atom": 91}, {"atoms": "Si2–F8", "group": "F", "length_ang": 1.731, "bond_order": 0.46, "charge": -0.63, "hydrogen_bonds_accepted": 1, "angle_from_the_leaving_atom": 92}]}, {"point": "saddle 2", "what": "Between the two ends of its descents, H12 moves from O11 to N1.", "unstable_mode_per_cm": "590i", "that_mode_mostly_changes": ["N1–H12", "O11–H12"], "free_energy_at_25_C_kJ_per_mol": {"ωB97M-V": -33.6, "PBE0-D3(BJ)": -38.1, "r²SCAN-D4": -50.8, "LC-ωPBE-D3(BJ)": -35.6, "ωB97M-V in C-PCM": -24.9}, "energy_without_thermal_terms_by_ωB97M-V_kJ_per_mol": -116.3, "centre": "Si2", "centre's_charge": 1.88, "centre's_neighbours": [{"atoms": "Si2–N5", "group": "NH(Si), which leaves", "length_ang": 1.711, "bond_order": 0.82, "charge": -1.18, "hydrogen_bonds_accepted": 0}, {"atoms": "Si2–N1", "group": "NH₂", "length_ang": 1.779, "bond_order": 0.68, "charge": -0.93, "hydrogen_bonds_accepted": 1, "angle_from_the_leaving_atom": 127}, {"atoms": "Si2–N3", "group": "NH₃", "length_ang": 1.866, "bond_order": 0.54, "charge": -0.79, "hydrogen_bonds_accepted": 0, "angle_from_the_leaving_atom": 118}, {"atoms": "Si2–F4", "group": "F", "length_ang": 1.722, "bond_order": 0.48, "charge": -0.63, "hydrogen_bonds_accepted": 1, "angle_from_the_leaving_atom": 93}, {"atoms": "Si2–F8", "group": "F", "length_ang": 1.71, "bond_order": 0.48, "charge": -0.64, "hydrogen_bonds_accepted": 0, "angle_from_the_leaving_atom": 92}], "other_changing_bonds": [{"atoms": "N1–H12", "length_ang": 1.392, "bond_order": 0.35}, {"atoms": "O11–H12", "length_ang": 1.146, "bond_order": 0.5}]}, {"point": "intermediate 2", "what": "an adduct", "molecules": "Si₂H₁₀N₃F₂⁺ + F⁻ + 3 H₂O", "free_energy_at_25_C_kJ_per_mol": {"ωB97M-V": -57.4, "PBE0-D3(BJ)": -56.2, "r²SCAN-D4": -64.2, "LC-ωPBE-D3(BJ)": -58.5, "ωB97M-V in C-PCM": -52.3}, "energy_without_thermal_terms_by_ωB97M-V_kJ_per_mol": -141.0, "centre": "Si2", "centre's_charge": 1.9, "centre's_neighbours": [{"atoms": "Si2–N5", "group": "NH(Si), which leaves", "length_ang": 1.704, "bond_order": 0.85, "charge": -1.17, "hydrogen_bonds_accepted": 0}, {"atoms": "Si2–N1", "group": "NH₃", "length_ang": 1.847, "bond_order": 0.56, "charge": -0.8, "hydrogen_bonds_accepted": 0, "angle_from_the_leaving_atom": 123}, {"atoms": "Si2–N3", "group": "NH₃", "length_ang": 1.845, "bond_order": 0.56, "charge": -0.81, "hydrogen_bonds_accepted": 0, "angle_from_the_leaving_atom": 123}, {"atoms": "Si2–F4", "group": "F", "length_ang": 1.699, "bond_order": 0.49, "charge": -0.64, "hydrogen_bonds_accepted": 0, "angle_from_the_leaving_atom": 92}, {"atoms": "Si2–F8", "group": "F", "length_ang": 1.694, "bond_order": 0.51, "charge": -0.65, "hydrogen_bonds_accepted": 0, "angle_from_the_leaving_atom": 94}]}, {"point": "saddle 3", "what": "Between the two ends of its descents, Si2–F7 forms.", "unstable_mode_per_cm": "93i", "that_mode_mostly_changes": ["Si2–F7"], "free_energy_at_25_C_kJ_per_mol": {"ωB97M-V": -58.4, "PBE0-D3(BJ)": -46.1, "r²SCAN-D4": -61.0, "LC-ωPBE-D3(BJ)": -55.3, "ωB97M-V in C-PCM": -46.6}, "energy_without_thermal_terms_by_ωB97M-V_kJ_per_mol": -133.8, "note": "By ωB97M-V, with the thermal terms, it lies under a neighbouring minimum, and so is no barrier from that side.", "centre": "Si2", "centre's_charge": 1.9, "centre's_neighbours": [{"atoms": "Si2–N5", "group": "NH(Si), which leaves", "length_ang": 1.71, "bond_order": 0.79, "charge": -1.2, "hydrogen_bonds_accepted": 0}, {"atoms": "Si2–N1", "group": "NH₃", "length_ang": 1.886, "bond_order": 0.53, "charge": -0.76, "hydrogen_bonds_accepted": 0, "angle_from_the_leaving_atom": 110}, {"atoms": "Si2–N3", "group": "NH₃", "length_ang": 1.879, "bond_order": 0.52, "charge": -0.77, "hydrogen_bonds_accepted": 0, "angle_from_the_leaving_atom": 110}, {"atoms": "Si2–F4", "group": "F", "length_ang": 1.677, "bond_order": 0.52, "charge": -0.62, "hydrogen_bonds_accepted": 0, "angle_from_the_leaving_atom": 97}, {"atoms": "Si2–F7", "group": "F", "length_ang": 2.716, "bond_order": 0.08, "charge": -0.67, "hydrogen_bonds_accepted": 3, "angle_from_the_leaving_atom": 178}, {"atoms": "Si2–F8", "group": "F", "length_ang": 1.669, "bond_order": 0.54, "charge": -0.63, "hydrogen_bonds_accepted": 0, "angle_from_the_leaving_atom": 99}], "other_imaginary_modes_counted_as_real_per_cm": ["33i"]}, {"point": "intermediate 3", "what": "an adduct", "molecules": "Si₂H₁₀N₃F₃ + 3 H₂O", "free_energy_at_25_C_kJ_per_mol": {"ωB97M-V": -118.2, "PBE0-D3(BJ)": -105.9, "r²SCAN-D4": -119.8, "LC-ωPBE-D3(BJ)": -114.4, "ωB97M-V in C-PCM": -106.5}, "energy_without_thermal_terms_by_ωB97M-V_kJ_per_mol": -208.4, "centre": "Si2", "centre's_charge": 1.88, "centre's_neighbours": [{"atoms": "Si2–N5", "group": "NH(Si), which leaves", "length_ang": 1.806, "bond_order": 0.62, "charge": -1.18, "hydrogen_bonds_accepted": 1}, {"atoms": "Si2–N1", "group": "NH₃", "length_ang": 1.952, "bond_order": 0.45, "charge": -0.75, "hydrogen_bonds_accepted": 0, "angle_from_the_leaving_atom": 92}, {"atoms": "Si2–N3", "group": "NH₃", "length_ang": 1.932, "bond_order": 0.47, "charge": -0.75, "hydrogen_bonds_accepted": 0, "angle_from_the_leaving_atom": 95}, {"atoms": "Si2–F4", "group": "F", "length_ang": 1.71, "bond_order": 0.51, "charge": -0.65, "hydrogen_bonds_accepted": 0, "angle_from_the_leaving_atom": 179}, {"atoms": "Si2–F7", "group": "F", "length_ang": 1.72, "bond_order": 0.48, "charge": -0.62, "hydrogen_bonds_accepted": 1, "angle_from_the_leaving_atom": 91}, {"atoms": "Si2–F8", "group": "F", "length_ang": 1.704, "bond_order": 0.49, "charge": -0.64, "hydrogen_bonds_accepted": 0, "angle_from_the_leaving_atom": 91}]}, {"point": "saddle 4", "what": "Between the two ends of its descents, H14 moves from N3 to O10 and H26 moves from O10 to N5.", "unstable_mode_per_cm": "918i", "that_mode_mostly_changes": ["O10–H14", "N3–H14"], "free_energy_at_25_C_kJ_per_mol": {"ωB97M-V": -69.8, "PBE0-D3(BJ)": -65.0, "r²SCAN-D4": -80.4, "LC-ωPBE-D3(BJ)": -70.2, "ωB97M-V in C-PCM": -59.8}, "energy_without_thermal_terms_by_ωB97M-V_kJ_per_mol": -148.9, "centre": "Si2", "centre's_charge": 1.89, "centre's_neighbours": [{"atoms": "Si2–N5", "group": "NH₂(Si), which leaves", "length_ang": 1.955, "bond_order": 0.46, "charge": -0.96, "hydrogen_bonds_accepted": 0}, {"atoms": "Si2–N1", "group": "NH₃", "length_ang": 1.943, "bond_order": 0.47, "charge": -0.76, "hydrogen_bonds_accepted": 0, "angle_from_the_leaving_atom": 88}, {"atoms": "Si2–N3", "group": "NH₃", "length_ang": 1.85, "bond_order": 0.57, "charge": -0.86, "hydrogen_bonds_accepted": 0, "angle_from_the_leaving_atom": 91}, {"atoms": "Si2–F4", "group": "F", "length_ang": 1.688, "bond_order": 0.53, "charge": -0.64, "hydrogen_bonds_accepted": 0, "angle_from_the_leaving_atom": 176}, {"atoms": "Si2–F7", "group": "F", "length_ang": 1.709, "bond_order": 0.48, "charge": -0.62, "hydrogen_bonds_accepted": 1, "angle_from_the_leaving_atom": 88}, {"atoms": "Si2–F8", "group": "F", "length_ang": 1.698, "bond_order": 0.49, "charge": -0.63, "hydrogen_bonds_accepted": 0, "angle_from_the_leaving_atom": 88}], "other_changing_bonds": [{"atoms": "N3–H14", "length_ang": 1.237, "bond_order": 0.49}, {"atoms": "O10–H14", "length_ang": 1.281, "bond_order": 0.38}]}, {"point": "intermediate 4", "what": "an adduct", "molecules": "Si₂H₁₀N₃F₃ + 3 H₂O", "free_energy_at_25_C_kJ_per_mol": {"ωB97M-V": -87.2, "PBE0-D3(BJ)": -75.4, "r²SCAN-D4": -89.4, "LC-ωPBE-D3(BJ)": -82.3, "ωB97M-V in C-PCM": -77.9}, "energy_without_thermal_terms_by_ωB97M-V_kJ_per_mol": -177.5, "centre": "Si2", "centre's_charge": 1.88, "centre's_neighbours": [{"atoms": "Si2–N5", "group": "NH₂(Si), which leaves", "length_ang": 1.988, "bond_order": 0.43, "charge": -0.92, "hydrogen_bonds_accepted": 0}, {"atoms": "Si2–N1", "group": "NH₂", "length_ang": 1.8, "bond_order": 0.65, "charge": -1.0, "hydrogen_bonds_accepted": 1, "angle_from_the_leaving_atom": 93}, {"atoms": "Si2–N3", "group": "NH₃", "length_ang": 1.928, "bond_order": 0.47, "charge": -0.75, "hydrogen_bonds_accepted": 0, "angle_from_the_leaving_atom": 173}, {"atoms": "Si2–F4", "group": "F", "length_ang": 1.718, "bond_order": 0.48, "charge": -0.62, "hydrogen_bonds_accepted": 1, "angle_from_the_leaving_atom": 89}, {"atoms": "Si2–F7", "group": "F", "length_ang": 1.704, "bond_order": 0.49, "charge": -0.64, "hydrogen_bonds_accepted": 0, "angle_from_the_leaving_atom": 91}, {"atoms": "Si2–F8", "group": "F", "length_ang": 1.708, "bond_order": 0.51, "charge": -0.65, "hydrogen_bonds_accepted": 0, "angle_from_the_leaving_atom": 85}]}, {"point": "saddle 5", "what": "Between the two ends of its descents, Si2–N5 breaks.", "unstable_mode_per_cm": "92i", "that_mode_mostly_changes": ["Si2–N5"], "free_energy_at_25_C_kJ_per_mol": {"ωB97M-V": -65.5, "PBE0-D3(BJ)": -52.8, "r²SCAN-D4": -66.3, "LC-ωPBE-D3(BJ)": -55.8, "ωB97M-V in C-PCM": -59.9}, "energy_without_thermal_terms_by_ωB97M-V_kJ_per_mol": -142.3, "centre": "Si2", "centre's_charge": 1.94, "centre's_neighbours": [{"atoms": "Si2–N5", "group": "NH₂(Si), which leaves", "length_ang": 2.943, "bond_order": 0.07, "charge": -1.02, "hydrogen_bonds_accepted": 0}, {"atoms": "Si2–N1", "group": "NH₃", "length_ang": 1.892, "bond_order": 0.51, "charge": -0.77, "hydrogen_bonds_accepted": 0, "angle_from_the_leaving_atom": 74}, {"atoms": "Si2–N3", "group": "NH₂", "length_ang": 1.732, "bond_order": 0.75, "charge": -1.02, "hydrogen_bonds_accepted": 1, "angle_from_the_leaving_atom": 178}, {"atoms": "Si2–F4", "group": "F", "length_ang": 1.674, "bond_order": 0.54, "charge": -0.62, "hydrogen_bonds_accepted": 0, "angle_from_the_leaving_atom": 83}, {"atoms": "Si2–F7", "group": "F", "length_ang": 1.693, "bond_order": 0.51, "charge": -0.61, "hydrogen_bonds_accepted": 1, "angle_from_the_leaving_atom": 81}, {"atoms": "Si2–F8", "group": "F", "length_ang": 1.656, "bond_order": 0.59, "charge": -0.6, "hydrogen_bonds_accepted": 0, "angle_from_the_leaving_atom": 71}]}, {"point": "the products' complex", "molecules": "SiH₇N₂OF₃ + SiH₅N + 2 H₂O", "free_energy_at_25_C_kJ_per_mol": {"ωB97M-V": -146.9, "PBE0-D3(BJ)": -134.5, "r²SCAN-D4": -149.9, "LC-ωPBE-D3(BJ)": -141.7, "ωB97M-V in C-PCM": -142.4}, "energy_without_thermal_terms_by_ωB97M-V_kJ_per_mol": -236.8, "centre": "Si2", "centre's_charge": 1.93, "centre's_neighbours": [{"atoms": "Si2–N5", "group": "NH₂(Si), which leaves", "length_ang": 5.633, "bond_order": 0, "charge": -1.01, "hydrogen_bonds_accepted": 1}, {"atoms": "Si2–N1", "group": "NH₃", "length_ang": 1.938, "bond_order": 0.45, "charge": -0.77, "hydrogen_bonds_accepted": 0}, {"atoms": "Si2–N3", "group": "NH₃", "length_ang": 1.961, "bond_order": 0.43, "charge": -0.76, "hydrogen_bonds_accepted": 0}, {"atoms": "Si2–F4", "group": "F", "length_ang": 1.692, "bond_order": 0.52, "charge": -0.65, "hydrogen_bonds_accepted": 0}, {"atoms": "Si2–F7", "group": "F", "length_ang": 1.704, "bond_order": 0.5, "charge": -0.65, "hydrogen_bonds_accepted": 0}, {"atoms": "Si2–F8", "group": "F", "length_ang": 1.69, "bond_order": 0.52, "charge": -0.64, "hydrogen_bonds_accepted": 0}, {"atoms": "Si2–O9", "group": "OH", "length_ang": 1.741, "bond_order": 0.58, "charge": -0.91, "hydrogen_bonds_accepted": 1}], "imaginary_modes_counted_as_real_per_cm": ["17i"]}], "net_reaction": {"about": "That bond's reaction with the neutral reagent, between separate molecules in the continuum with no explicit water, each at 1 mol/L but for water, which is pure. Against eight measured equilibria, ωB97M-V's net reactions are 28 kJ/mol (109%) too favourable for the four in which HF replaces a borate's OH, and 6 (47%) off on average for the rest. Against the NBS tables (Wagman et al., J. Phys. Chem. Ref. Data 11, Suppl. 2, 1982), ωB97M-V in SMD hydrates a lone HF 14 kJ/mol (43%) too weakly, and a water 4 kJ/mol (16%) too strongly, which by itself makes the side with HF too high.", "smiles": "F + N[Si](N)(F)N[SiH3] >> N[SiH3] + N[Si](N)(F)F", "free_energy_at_25_C_kJ_per_mol": {"ωB97M-V": -77.1, "PBE0-D3(BJ)": -72.6, "r²SCAN-D4": -81.5, "LC-ωPBE-D3(BJ)": -72.2, "CCSD(T)": -76.4, "ωB97M-V in C-PCM": -78.3}, "energy_without_thermal_terms_by_ωB97M-V_kJ_per_mol": -70.9}, "other_saddles_or_held_points": {"about": "These are the structures' own B3LYP-D4 energies, with no thermal terms, above the reactants' complex. None is on the paths above.", "list": [{"between": ["an adduct", "an adduct"], "is_a_saddle": true, "energy_kJ_per_mol": -60.7, "changing_bonds_ang": ["F–H 1.32", "O–H 1.29", "O–H 1.15", "O–H 1.08"]}, {"between": ["an adduct", "an adduct"], "is_a_saddle": true, "energy_kJ_per_mol": -60.5, "changing_bonds_ang": ["N–H 1.32", "F–H 1.09", "O–H 1.26", "O–H 1.21"]}, {"between": ["the products' complex", "an adduct"], "is_a_saddle": true, "energy_kJ_per_mol": -59.6, "changing_bonds_ang": ["Si–N 3.00"]}, {"between": ["intermediate 2", "an adduct"], "is_a_saddle": true, "energy_kJ_per_mol": -28.5, "changing_bonds_ang": ["Si–O 2.67"]}]}, "starts_in_the_search": 8905, "series": ["Si–NHSiH₃, with NH₂ or F on the centre, in which what changes is the number of F groups on the centre", "Si(NH₂)₂F–NHSiH₃ with each etchant"], "structures_ang": {"the separate cluster": ["N 1.978 -0.869 -0.623", "Si 0.960 0.347 0.002", "N 0.680 -0.005 1.632", "F 1.819 1.703 -0.305", "N -0.572 0.676 -0.695", "Si -2.114 -0.007 -0.296", "H 1.685 -1.843 -0.571", "H 2.507 -0.700 -1.476", "H 1.382 -0.459 2.212", "H -0.009 0.494 2.191", "H -0.570 1.290 -1.511", "H -3.070 0.368 -1.366", "H -2.635 0.493 1.004", "H -2.042 -1.488 -0.196"], "the reactants' complex": ["N 0.477 -1.372 1.199", "Si -1.168 -0.624 1.022", "N -2.278 -1.575 0.208", "F -1.628 -0.566 2.567", "N -0.911 0.866 0.292", "Si -1.980 1.803 -0.717", "F 1.334 -1.536 -1.376", "F 2.507 0.408 -1.759", "O -1.063 -1.657 -2.617", "O 2.127 0.465 2.534", "O 1.846 2.002 0.306", "H 0.896 -1.524 0.248", "H 1.145 -0.761 1.739", "H -2.807 -2.312 0.670", "H -2.147 -1.743 -0.793", "H 0.022 1.292 0.401", "H -1.930 1.371 -2.138", "H -3.375 1.661 -0.238", "H -1.551 3.219 -0.637", "H -1.252 -0.760 -2.931", "H 1.965 -0.496 -1.591", "H -0.169 -1.594 -2.207", "H 0.450 -2.282 1.675", "H 3.047 0.192 2.669", "H 2.150 1.100 1.776", "H 2.154 1.506 -0.487", "H 2.138 2.917 0.185"], "saddle 1": ["N -0.674 2.622 -0.375", "Si -0.228 1.701 0.958", "N -1.166 0.141 1.013", "F -0.925 2.457 2.217", "N 1.378 1.470 1.442", "Si 2.866 1.274 0.561", "F 1.055 -1.885 -1.186", "F 0.666 0.372 -1.079", "O -2.590 -0.494 -1.334", "O -1.297 -2.803 -2.038", "O 0.508 -2.120 1.425", "H -0.359 2.398 -1.314", "H -0.897 3.608 -0.256", "H -0.562 -0.693 1.214", "H -1.679 -0.065 0.119", "H 1.501 1.478 2.457", "H 3.163 -0.129 0.186", "H 3.946 1.727 1.476", "H 2.880 2.121 -0.653", "H -1.251 -2.960 -2.993", "H 0.860 -0.695 -1.137", "H -2.193 -1.350 -1.634", "H -3.511 -0.704 -1.119", "H -1.881 0.166 1.750", "H -0.385 -2.527 -1.777", "H 0.012 -2.933 1.603", "H 0.765 -2.177 0.475"], "intermediate 1": ["N 0.601 0.545 -1.331", "Si 0.807 -0.623 -0.068", "N -0.798 -1.451 0.455", "F 0.967 -1.894 -1.213", "N 2.228 -1.143 0.752", "Si 3.281 -2.446 0.325", "F -2.818 0.082 1.818", "F 0.485 0.575 1.141", "O -0.524 3.106 1.078", "O -2.853 1.940 0.326", "O -2.133 0.750 -1.968", "H 0.769 1.524 -1.104", "H 1.006 0.320 -2.238", "H -1.325 -1.794 -0.356", "H 2.488 -0.612 1.582", "H -2.204 1.300 -2.763", "H 2.614 -3.773 0.362", "H 3.891 -2.289 -1.021", "H 4.381 -2.459 1.326", "H -1.439 -0.855 1.008", "H -0.077 3.632 0.398", "H -0.048 2.249 1.093", "H -1.154 0.664 -1.793", "H -2.642 1.548 -0.568", "H -2.048 2.473 0.564", "H -2.854 0.912 1.169", "H -0.600 -2.280 1.028"], "saddle 2": ["N 0.339 1.318 -1.273", "Si 1.075 -0.015 -0.353", "N -0.130 -1.288 0.285", "F 0.791 0.867 1.099", "N 2.737 -0.236 -0.010", "Si 3.906 -1.117 -0.938", "F -2.703 -0.941 -0.536", "F 1.172 -0.960 -1.775", "O -1.814 1.815 1.779", "O -3.143 -0.592 2.039", "O -2.157 1.439 -0.842", "H -1.040 1.380 -1.094", "H 0.621 2.242 -0.935", "H -0.210 -1.275 1.307", "H 3.083 0.202 0.842", "H -2.462 0.450 -0.784", "H 3.576 -2.560 -1.058", "H 4.076 -0.578 -2.312", "H 5.203 -0.993 -0.225", "H 0.155 -2.235 0.013", "H -2.295 0.981 2.006", "H -0.877 1.548 1.719", "H 0.520 1.281 -2.278", "H -4.091 -0.514 2.227", "H -3.080 -0.783 1.066", "H -2.140 1.731 0.118", "H -1.111 -1.166 -0.085"], "intermediate 2": ["N 0.148 0.494 -1.349", "Si 0.737 -0.905 -0.297", "N -0.606 -1.738 0.657", "F 0.886 0.173 1.008", "N 2.377 -1.358 -0.202", "Si 3.579 -0.797 0.919", "F -2.809 -0.341 0.551", "F 0.397 -1.936 -1.598", "O -2.241 2.002 1.502", "O -0.187 3.004 0.012", "O -2.604 0.145 -1.980", "H 0.149 1.423 -0.877", "H 0.716 0.573 -2.201", "H -0.368 -1.823 1.651", "H 2.691 -2.050 -0.882", "H -2.812 -0.664 -2.471", "H 3.822 0.663 0.812", "H 3.226 -1.100 2.329", "H 4.838 -1.510 0.585", "H -0.821 -2.677 0.308", "H -2.465 1.087 1.167", "H -1.995 1.881 2.431", "H -0.834 0.337 -1.683", "H -0.569 3.685 -0.562", "H -0.944 2.684 0.568", "H -2.787 -0.073 -1.023", "H -1.524 -1.178 0.626"], "saddle 3": ["N -0.641 -1.243 0.881", "Si 0.005 0.527 0.823", "N 0.502 1.851 -0.414", "F 1.537 -0.119 0.610", "N 0.248 1.101 2.415", "Si 1.671 0.969 3.392", "F -0.288 -0.332 -1.736", "F -1.573 1.026 0.602", "O 0.925 -2.621 -1.314", "O 0.115 0.435 -4.228", "O -2.649 -1.420 -1.393", "H -1.554 -1.349 0.415", "H -0.004 -1.914 0.424", "H -0.076 2.696 -0.354", "H -0.542 1.579 2.847", "H -1.805 -0.954 -1.625", "H 1.375 1.615 4.695", "H 2.056 -0.445 3.638", "H 2.843 1.647 2.780", "H 0.366 1.439 -1.350", "H 0.492 -1.775 -1.595", "H 0.415 -3.321 -1.748", "H -0.756 -1.544 1.856", "H -0.761 0.610 -4.601", "H -0.062 0.142 -3.298", "H -3.325 -0.727 -1.392", "H 1.486 2.129 -0.331"], "intermediate 3": ["N -1.603 2.526 -0.178", "Si -0.044 1.354 -0.259", "N 1.626 0.387 -0.361", "F 0.896 2.779 -0.340", "N -1.067 -0.131 -0.149", "Si -1.807 -0.905 -1.504", "F 0.064 1.431 1.456", "F -0.124 1.330 -1.960", "O 0.293 -2.251 1.234", "O 1.866 -2.606 -0.990", "O 1.271 -0.406 3.129", "H -1.343 3.507 -0.039", "H -2.152 2.485 -1.041", "H 2.298 0.891 -0.946", "H -1.659 -0.139 0.684", "H 2.222 -0.219 3.139", "H -2.633 -2.034 -0.993", "H -0.783 -1.465 -2.422", "H -2.712 -0.042 -2.316", "H 1.552 -0.566 -0.747", "H 0.878 0.318 2.599", "H 0.746 -1.748 1.946", "H -2.238 2.275 0.586", "H 1.334 -2.598 -0.157", "H -0.194 -1.541 0.743", "H 1.249 -2.911 -1.672", "H 2.065 0.282 0.558"], "saddle 4": ["N -0.721 2.024 0.288", "Si 0.716 1.034 -0.567", "N 2.087 0.050 -1.324", "F 1.606 2.469 -0.564", "N -0.420 -0.555 -0.504", "Si -1.574 -0.849 -1.849", "F 1.273 0.627 0.997", "F 0.034 1.400 -2.078", "O -2.063 -0.042 1.964", "O 1.650 -2.379 -0.856", "O 0.299 -0.761 3.164", "H -1.306 2.511 -0.397", "H -1.348 1.449 0.870", "H 1.960 -1.162 -1.109", "H -0.945 -0.571 0.387", "H 0.761 -0.275 2.450", "H -0.813 -1.045 -3.097", "H -2.524 0.277 -1.928", "H -2.307 -2.092 -1.511", "H 2.992 0.328 -0.937", "H 0.538 -0.297 3.980", "H -1.330 -0.367 2.540", "H -0.333 2.745 0.903", "H 2.150 -2.642 -0.069", "H -2.773 -0.697 2.040", "H 0.236 -1.378 -0.461", "H 2.155 0.197 -2.334"], "intermediate 4": ["N 0.026 -0.453 -0.922", "Si -0.500 -0.191 0.779", "N 1.306 -0.154 1.454", "F -0.453 1.514 0.577", "N -2.429 -0.148 0.301", "Si -3.318 -1.718 0.289", "F -0.580 -1.873 1.034", "F -1.035 0.049 2.383", "O 2.654 -0.823 -1.572", "O 1.075 3.120 -1.016", "O 3.254 1.528 -0.215", "H -0.190 0.323 -1.549", "H 0.444 2.564 -0.513", "H 1.918 0.511 0.956", "H -2.518 0.306 -0.615", "H 2.555 2.129 -0.556", "H -3.302 -2.269 1.655", "H -2.677 -2.599 -0.704", "H -4.710 -1.423 -0.123", "H 1.749 -1.073 1.366", "H 3.155 0.709 -0.753", "H 2.981 -1.590 -1.077", "H -0.373 -1.293 -1.343", "H 0.836 2.991 -1.946", "H 1.683 -0.725 -1.295", "H -2.886 0.497 0.957", "H 1.337 0.093 2.447"], "saddle 5": ["N -0.024 -0.647 -0.766", "Si -0.583 0.480 0.648", "N -0.143 -0.371 2.091", "F -2.107 -0.178 0.436", "N -1.265 1.897 -1.840", "Si -2.922 1.581 -2.260", "F 0.882 1.289 0.391", "F -1.277 1.935 1.024", "O 1.013 -2.915 1.779", "O 2.602 -1.864 -0.246", "O 3.498 0.529 0.928", "H -0.646 -1.453 -0.883", "H -0.034 -0.137 -1.654", "H 0.550 -2.035 1.871", "H -0.589 1.845 -2.606", "H 3.657 0.467 1.882", "H -3.047 0.153 -2.644", "H -3.429 2.395 -3.401", "H -3.762 1.875 -1.078", "H -0.919 -0.605 2.710", "H 2.597 0.896 0.846", "H 0.344 -3.512 1.409", "H 0.940 -1.015 -0.632", "H 3.021 -1.091 0.195", "H 2.137 -2.340 0.480", "H -1.095 2.764 -1.329", "H 0.599 0.054 2.649"], "the products' complex": ["N 1.189 -0.770 -2.089", "Si 2.199 0.625 -1.201", "N 1.248 0.279 0.479", "F 3.085 0.840 -2.626", "N -1.619 -1.623 2.278", "Si -2.101 -0.079 2.927", "F 3.285 -0.585 -0.690", "F 3.062 1.828 -0.385", "O 0.924 1.712 -1.675", "O -1.249 -1.392 -0.540", "O -1.697 1.268 -1.165", "H 1.789 -1.569 -2.311", "H 0.815 -0.425 -2.978", "H 0.856 1.144 0.861", "H 1.122 2.635 -1.462", "H -2.290 -2.385 2.396", "H -2.280 -0.057 4.405", "H -1.053 0.906 2.571", "H -3.391 0.290 2.296", "H -0.701 -1.963 2.575", "H -2.195 1.452 -1.975", "H 1.873 -0.108 1.190", "H 0.382 -1.136 -1.557", "H -1.412 -1.500 0.431", "H -0.749 1.466 -1.389", "H -1.550 -0.477 -0.752", "H 0.461 -0.374 0.386"]}, "run_times": ["search by a learned potential (OrbMol-v2) plus a model of solvation (27 atoms): 1,058 s on 32 vCPUs (Intel Xeon).", "convergence of saddles, with the descents to their ends, by B3LYP-D4 in C-PCM water, in PySCF, 9 runs (27 atoms): 364 to 1,262 s each on 8 vCPUs (AMD EPYC, Intel Xeon).", "relaxation of the lowest candidates by B3LYP-D4 in C-PCM water, in PySCF, 7 runs (27 atoms): 44 to 536 s each on 8 vCPUs (AMD EPYC, Intel Xeon).", "vibrations by B3LYP-D4 in C-PCM water, in PySCF, 12 runs (14 to 27 atoms): 147 to 1,025 s each on 16 vCPUs (AMD EPYC, Intel Xeon).", "search by a learned potential (OrbMol-v2) plus a model of solvation, 2 runs (13 to 14 atoms): 159 to 185 s each on 16 vCPUs (AMD EPYC).", "relaxation of the lowest candidates by B3LYP-D4 in C-PCM water, in PySCF, 5 runs (2 to 14 atoms): 12 to 169 s each on 4 vCPUs (AMD EPYC, Intel Xeon).", "vibrations by B3LYP-D4 in C-PCM water, in PySCF, 4 runs (2 to 13 atoms): 7 to 175 s each on 4 vCPUs (AMD EPYC).", "search by a learned potential (OrbMol-v2) plus a model of solvation, 3 runs (2 to 9 atoms): 11 to 204 s each on 4 vCPUs (AMD EPYC).", "def2-TZVPD single points in PySCF, in four functionals in SMD water, and in ωB97M-V also in C-PCM and a vacuum, 16 runs (2 to 27 atoms): 11 to 1,158 s each on 4 vCPUs (AMD EPYC)."]}